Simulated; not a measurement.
{"formula": "AgCuHgGeS4", "space_group": "I-4", "property": "band gap under pressure", "method": {"name": "r²SCAN, from cells of slightly less and more volume with the shape and atoms relaxed, at 0 K", "program": "dft", "known_error": "In our tests of r²SCAN on nine mostly stiff crystals without moments, the gap's dE/d ln V was on average 1.0 eV from the measured one and its dE/dP 7 meV per GPa, though a soft crystal's error per GPa can be many times that."}, "notes": ["The remaining notes are on the crystal's structure and ground state.", "The ground state's two gaps alone don't show whether spin–orbit coupling has inverted the bands.", "r²SCAN puts Cu's and Ag's filled d levels too high, so such a compound's gap is typically 0.6 to 1.1 eV too narrow, and can close."], "caution": "Some of these results are doubtful; see the notes after them.", "values": {"gap_slope_with_pressure_meV_per_GPa": 39.1, "gap_slope_with_log_volume_eV": -2.68, "least_direct_gap_slope_with_log_volume_eV": -2.68, "hydrostatic_bulk_modulus_GPa": 68.6}, "structure": {"cell": {"a": 5.632, "c": 10.805}, "sites": [["Ag", "2a", 0, 0, 0], ["Cu", "2b", 0, 0, 0.5], ["Hg", "2c", 0, 0.5, 0.25], ["Ge", "2d", 0, 0.5, 0.75], ["S", "8g", 0.2051, 0.2579, 0.6237]], "relaxed_in": "r²SCAN", "starting_structure": "a calculated one from the Open Quantum Materials Database"}, "ground_state": {"method": "r²SCAN", "program": "dft", "energy_above_hull_meV_per_atom": 6, "band_gap_eV": 0.27, "band_gap_with_spin_orbit_eV": 0.25, "magnetic_order": "none"}, "notes_on_the_results": {"notes": ["With 1% less and more volume (steps of 0.01 in ln V), and the shape and atoms relaxed, the pressure changes by +0.70 and −0.67 GPa, which is a bulk modulus of 68.6 GPa. Each 1% of volume changes a by 0.29% and c by 0.41%.", "The r²SCAN gap changes by +27 meV when squeezed and by −27 meV when stretched, so dE/d ln V is −2.68 eV and dE/dP is 39.1 meV per GPa.", "The gap stays direct, so the least direct gap has nearly the same slope.", "Spin–orbit coupling may invert the bands, and these values, which leave it out, could then be far off."]}, "run_times": {"this_property": ["r²SCAN relaxation in a fixed cell, 5 runs (8 atoms, 245 k-points): from 6 s to 14 s (both of those: 1 step) on 16 vCPUs (AMD EPYC), summing to 57 s.", "r²SCAN single point with band energies, 3 runs (8 atoms, 128 k-points, bands at 126 k-points): 21 to 39 s each on 4 vCPUs, summing to 82 s.", "Together these used 21 vCPU-minutes."]}}